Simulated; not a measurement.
{"formula": "C7H14Br2O3", "space_group": "Pmn2_1", "property": "band gap under pressure", "method": {"name": "r²SCAN+rVV10, from cells of slightly less and more volume with the shape and atoms relaxed, at 0 K", "program": "dft", "known_error": "In our tests of r²SCAN on nine mostly stiff crystals without moments, the gap's dE/d ln V was on average 1.0 eV from the measured one and its dE/dP 7 meV per GPa, though a soft crystal's error per GPa can be many times that."}, "notes": ["Its molecules, chains or layers are only weakly bound to one another, so the modulus, and any slope per GPa, is rough.", "The remaining notes are on the crystal's structure and ground state.", "In a crystal of molecules, the gap in r²SCAN+rVV10 was typically 35 to 45% narrower than by G₀W₀ in our tests."], "caution": "Some of these results are doubtful; see the notes after them.", "structure": {"cell": {"a": 11.756, "b": 10.492, "c": 4.285}, "sites": [["C", "2a", 0, 0.0495, 0], ["C", "2a", 0, 0.5922, 0.3456], ["C", "2a", 0, 0.7276, 0.2339], ["C", "4b", 0.099, 0.4016, 0.3442], ["C", "4b", 0.2036, 0.3351, 0.2291], ["H", "2a", 0, -0.0192, 0.1881], ["H", "2a", 0, 0.1478, 0.0791], ["H", "2a", 0, 0.5859, 0.6026], ["H", "2a", 0, 0.7312, -0.0206], ["H", "4b", 0.0757, 0.7762, 0.3211], ["H", "4b", 0.0946, 0.4042, 0.601], ["H", "4b", 0.2066, 0.3354, -0.0253], ["H", "4b", 0.2041, 0.2368, 0.3123], ["H", "4b", 0.2213, 0.6162, 0.8193], ["O", "2a", 0, 0.3378, 0.234], ["O", "4b", 0.0984, 0.5291, 0.2339], ["Br", "4b", 0.1369, 0.0218, 0.7568]], "relaxed_in": "r²SCAN+rVV10", "starting_structure": "a measured one from the Crystallography Open Database"}, "values": {"gap_slope_with_pressure_meV_per_GPa": 10.5, "gap_slope_with_log_volume_eV": -0.1, "least_direct_gap_slope_with_log_volume_eV": -0.87, "hydrostatic_bulk_modulus_GPa": 9.9}, "ground_state": {"method": "r²SCAN+rVV10", "program": "dft", "energy_above_hull_meV_per_atom": 183, "band_gap_eV": 4.4, "magnetic_order": "none"}, "notes_on_the_results": {"notes": ["With 2% less and more volume (steps of 0.02 in ln V), and the shape and atoms relaxed, the pressure changes by +0.21 and −0.18 GPa, which is a bulk modulus of 9.9 GPa. Each 1% of volume changes a by 0.26%, b by 0.26% and c by 0.48%.", "The r²SCAN+rVV10 gap changes by +3 meV when squeezed and by −1 meV when stretched, so dE/d ln V is −0.10 eV and dE/dP is 10.5 meV per GPa. The two sides differ, so that slope is rough.", "The least direct gap changes by +19 meV when squeezed and by −16 meV when stretched, so its dE/d ln V is −0.87 eV and its dE/dP is 87.5 meV per GPa.", "A slope of under 1 eV in the volume is within the method's error, so even its sign is unsure.", "The remaining notes are on the crystal's structure and ground state.", "Its volume ends 8% smaller than in the measured structure from which it began. The calculation leaves out thermal and zero-point expansion."]}, "run_times": {"this_property": ["r²SCAN+rVV10 relaxation in a fixed cell, 6 runs (52 atoms, 84 k-points): from 14 s (1 step) to 1.9 min (8 steps) on 16 vCPUs, summing to 5.4 min.", "r²SCAN+rVV10 single point with band energies, 3 runs (52 atoms, 20 k-points, bands at 28 k-points): 11 to 27 s each on 16 vCPUs, summing to 53 s.", "Together these used 1.7 vCPU-hours."]}}